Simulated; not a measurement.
{"formula": "AuAlS2", "space_group": "C2/c", "property": "orbital make-up of the electronic states", "method": {"name": "r²SCAN, with Löwdin's projections of the states", "program": "our DFT code", "known_error": "In our tests on 61 crystals, our DFT code and VASP agreed within 0.05 eV on a centre and 1 point on a share nine times in ten, but another choice of orbitals often changes a share by 10 to 60% of itself, and typically moves a centre by 0.1 eV, or by 0.3 for an early metal's d and 0.7 for a metal's p."}, "notes": ["Our DFT code projects the states on free atoms' orbitals, made orthogonal by Löwdin's method, and our own script averages over energy, so counts and shares are approximate.", "A shell's centre is the mean energy of the middle 80% of its filled states, over all its element's atoms, and its marks are the means around their 10% and 90% points. Its count includes its share of the bonds, so a formally empty shell has one too.", "Energies are from the valence-band top, and states are counted down to −12 eV, or −17 for Al 3p and S 3p. A shell may have gaps between its marks, so its centre is a mean and needn't be a level. Weight in a distant band can pull a mark far out, and the centre too.", "The shares of the highest filled and the lowest empty state are means over any states that are degenerate with them. Those within 0.3 eV can differ, since a flatter band nearby can outweigh that state.", "These states are calculated without spin–orbit coupling, which would split Au 5d.", "The remaining notes are on the crystal's structure and ground state.", "The gap in r²SCAN is typically 20 to 30% too narrow, by our tests.", "With spin–orbit coupling a gap in r²SCAN is usually too narrow, so it needn't be nearer the real one than the gap without."], "caution": "Some of these results are doubtful; see the notes after them.", "structure": {"cell": {"a": 14.511, "b": 3.555, "c": 6.156, "beta": 107.24}, "sites": [["Au", "4a", 0, 0, 0], ["Al", "4c", 0.25, 0.25, 0], ["S", "8f", 0.1575, 0.2267, 0.6057]], "relaxed_in": "r²SCAN", "starting_structure": "a calculated one from the Alexandria database"}, "values": {"filled_shells": {"Au 5d": {"electrons_per_atom": 9.6, "centre_eV": -3.43, "lower_mark_eV": -5.3, "upper_mark_eV": -1.9}, "Al 3p": {"electrons_per_atom": 1.7, "centre_eV": null, "lower_mark_eV": null, "upper_mark_eV": -2.3}, "S 3p": {"electrons_per_atom": 4.7, "centre_eV": -3.88, "lower_mark_eV": -6.9, "upper_mark_eV": -1.5}}, "shares_within_0.3_eV_of_the_valence_band_top_percent": {"Au 5d": 47, "S 3p": 35, "Al 3p": 1, "the rest": 18}, "shares_within_0.3_eV_of_the_conduction_band_bottom_percent": {"S 3p": 16, "Al 3p": 2, "Au 5d": 2, "the rest": 80}, "shares_of_the_highest_filled_state_percent": {"Au 5d": 46, "S 3p": 38, "the rest": 15}, "shares_of_the_lowest_empty_state_percent": {"S 3p": 17, "the rest": 83}}, "ground_state": {"method": "r²SCAN", "program": "our DFT code", "energy_above_hull_meV_per_atom": 37, "magnetic_order": "none"}, "notes_on_the_results": {"notes": ["Part of Al 3p lies far down, among the s bands, which pull its lower mark down to −14.4 eV, and can pull its centre too, which comes out at −7.72 eV, so neither is given as a value.", "The rest of the states lies in shells that aren't named, such as most elements' outer s, or in no orbital, as between the atoms. At the conduction-band bottom it is so large that the named shells are a poor description. Most metals' empty p shells aren't projected on, so their neighbours' counts and shares take in part of that weight.", "The remaining notes are on the crystal's structure and ground state.", "The crystal lies 37 meV per atom above another structure of this formula, one from OQMD in space group R-3m."]}, "run_times": {"this_property": ["Our DFT code, r²SCAN single point with density of states (8 atoms, 245 k-points, 2,560-point k-mesh for the density of states): 48 s on 16 vCPUs (Intel Xeon)."]}}